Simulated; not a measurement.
{"formula": "Th2Rh5Ge2", "space_group": "P4/mmm", "property": "orbital make-up of the electronic states", "method": {"name": "r²SCAN, with Löwdin's projections of the states", "program": "our DFT code", "known_error": "In our tests on 61 crystals, our DFT code and VASP agreed within 0.05 eV on a centre and 1 point on a share nine times in ten, but another choice of orbitals often changes a share by 10 to 60% of itself, and typically moves a centre by 0.1 eV, or by 0.3 for an early metal's d and 0.7 for a metal's p."}, "notes": ["Our DFT code projects the states on free atoms' orbitals, made orthogonal by Löwdin's method, and our own script averages over energy, so counts and shares are approximate.", "A shell's centre is the mean energy of the middle 80% of its filled states, over all its element's atoms, and its marks are the means around their 10% and 90% points. Its count includes its share of the bonds, so a formally empty shell has one too.", "Energies are from the Fermi level, and states are counted down to −12 eV, or −17 for Th 6d, Ge 4s and Ge 4p. A shell may have gaps between its marks, so its centre is a mean and needn't be a level. Weight in a distant band can pull a mark far out, and the centre too.", "Densities of states are of both spins, and are converged to about 5%, except beside narrow peaks and in dips. Those at the Fermi level are averaged over about 0.1 eV, so beside a steep edge they take in its tail.", "The rest of the states lies in shells that aren't named, such as most elements' outer s, or in no orbital, as between the atoms. Most metals' empty p shells aren't projected on, so their neighbours' counts and shares take in part of that weight.", "The d shell of Th is wide enough to take in part of the neighbours' states, so its weight in the filled states and at the Fermi level can be too high.", "The f shell of Th is empty in the free atom, so its count is mixed in from other states, and its weight in the filled states and at the Fermi level depends much on the projection.", "These states are calculated without spin–orbit coupling, which would split Th 5f and Th 6d."], "values": {"filled_shells": {"Th 6d": {"electrons_per_atom": 2.6, "centre_eV": -3.09, "lower_mark_eV": -6.0, "upper_mark_eV": -0.9}, "Th 5f": {"electrons_per_atom": 0.7, "centre_eV": -2.09, "lower_mark_eV": -4.1, "upper_mark_eV": -0.6}, "Rh 4d": {"electrons_per_atom": 8.3, "centre_eV": -2.61, "lower_mark_eV": -4.5, "upper_mark_eV": -1.0}, "Ge 4s": {"electrons_per_atom": 1.3, "centre_eV": -9.7, "lower_mark_eV": -10.9, "upper_mark_eV": -5.4}, "Ge 4p": {"electrons_per_atom": 2.7, "centre_eV": -3.9, "lower_mark_eV": -6.1, "upper_mark_eV": -1.0}}, "states_at_the_fermi_level_per_eV_per_atom": 0.32, "mean_states_per_eV_per_atom_in_ranges_from_the_fermi_level": {"−1.5 to 0 eV": 0.78, "−0.3 to 0 eV": 0.44, "0 to 0.3 eV": 0.29, "0 to 1.5 eV": 0.42}, "shares_at_the_fermi_level_percent": {"Rh 4d": 48, "Th 6d": 15, "Ge 4p": 11, "Th 5f": 6, "Ge 4s": 2, "the rest": 18}, "states_at_the_fermi_level_per_eV_per_atom_of_its_element": {"Th 6d": 0.22, "Th 5f": 0.085, "Rh 4d": 0.28, "Ge 4s": 0.022, "Ge 4p": 0.16}}, "structure": {"cell": {"a": 4.226, "c": 8.993}, "sites": [["Th", "1a", 0, 0, 0], ["Th", "1b", 0, 0, 0.5], ["Rh", "1c", 0.5, 0.5, 0], ["Rh", "4i", 0, 0.5, 0.2317], ["Ge", "2h", 0.5, 0.5, 0.3562]], "relaxed_in": "r²SCAN", "starting_structure": "a calculated one from the Alexandria database"}, "ground_state": {"method": "r²SCAN", "program": "our DFT code", "energy_above_hull_meV_per_atom": 0, "magnetic_order": "none"}, "notes_on_the_results": {"notes": ["Within 1.5 eV of the Fermi level the density of states, per eV and atom and averaged over about 0.1 eV, is highest (1.25) at the lower end of that range. Within 1.5 eV of the Fermi level it is lowest (0.25) at +1.20 eV."]}, "run_times": {"this_property": ["Our DFT code, r²SCAN single point with density of states (9 atoms, 324 k-points, 2,048-point k-mesh for the density of states): 30 s on 16 vCPUs (Intel Xeon)."]}}